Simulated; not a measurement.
{"formula": "ZnWF6", "space_group": "R-3", "property": "relaxed structure and formation energy", "method": {"name": "r²SCAN+U (U = 3 eV on W)", "program": "dft", "known_error": "On oxides and halides with a U in our tests, it missed measured formation enthalpies by 0.03 eV per atom and volumes by 1% on average. Its competing phases and elements may have used any of our builds. Put on one zero, their energies agreed within 0.13 meV per atom in nine of ten, but about one magnetic run in fifty ended in another state."}, "notes": ["A learned potential took the relaxation's first steps, and DFT finished it. No distortion of lower symmetry was looked for, except any that an order of spins or orbitals brings, so the crystal may be unstable against one.", "The values with spin–orbit coupling rest on a further run, with no atom moved and the spins started along c. All the others leave it out.", "The hull is built from a list of measured and predicted phases of these elements, in the same method. Most of those were relaxed by a learned potential and then loosely by DFT, which in a few left the potential's cell as it was.", "The energies of the metals with a U, and of O₂, F₂ and Cl₂, each have a shift that is fitted to measured formation enthalpies.", "In our tests on fluorides of Cr and Co, the method favoured the metal's higher valence by about 0.2 eV per metal atom, which bears on the energy above the hull.", "The formation energy is relative to hcp Zn, W's fitted energy and F₂'s fitted energy.", "Our list of phases has no other structure of this formula, so none was compared.", "The relaxed crystal is itself among the listed phases, one from the Materials Project.", "The formation energy isn't corrected for spin–orbit coupling.", "The gap in r²SCAN+U may be too narrow, but a U on Mo or W can also open a gap in a crystal that is really a metal.", "The magnetic orders were compared without spin–orbit coupling, which is strong on W, and can change which is lowest.", "r²SCAN+U can choose the wrong magnetic order, or give one to a crystal that really has none."], "caution": "Some of these results are doubtful; see the notes after them.", "structure": {"cell": {"a": 5.075, "c": 14.202}, "sites": [["Zn", "3a", 0, 0, 0], ["W", "3b", 0, 0, 0.5], ["F", "18f", 0.0069, 0.3712, 0.2503]], "relaxed_in": "r²SCAN+U (U = 3 eV on W)", "before_relaxation": {"source": "a calculated one from the Materials Project", "space_group": "R-3", "cell": {"a": 5.09, "c": 14.168}, "sites": [["Zn", "3a", 0, 0, 0], ["W", "3b", 0, 0, 0.5], ["F", "18f", 0.0074, 0.3717, 0.2504]]}}, "values": {"formation_energy_eV_per_atom": -2.662, "energy_above_hull_meV_per_atom": 0, "band_gap_eV": 2.27, "gap_is_direct": false, "least_direct_gap_eV": 2.3, "density_g_per_cm3": 5.71, "volume_Å3_per_atom": 13.2, "magnetic_order": "ferromagnetic", "kind_of_order_is_decided_in_this_method": false, "net_moment_μB_per_formula_unit": 2.0, "band_gap_with_spin_orbit_eV": 2.16, "dimensions_of_bonding": 3, "is_polar": false, "nearest_neighbours_Å": {"W–F": 1.98, "Zn–F": 2.02}, "neighbours": {"Zn": "6 F at 2.02 Å [ZnF₆ octahedron]", "W": "6 F at 1.98 Å [WF₆ octahedron]", "F": "1 W at 1.98 Å and 1 Zn at 2.02 Å (W–F–Zn 141°)"}, "shortest_distances_of_other_pairs_Å": {"Zn–W": 3.77}, "lowest_mixture_of_other_formulas": [{"formula": "ZnF2", "space_group": "P4_2/mnm", "share_of_atoms": 0.375, "formation_energy_eV_per_atom": -2.605, "structure_is_from": "the Materials Project"}, {"formula": "WF3", "space_group": "R-3c", "share_of_atoms": 0.333, "formation_energy_eV_per_atom": -2.493, "structure_is_from": "our own calculations"}, {"formula": "WF6", "space_group": "Pnma", "share_of_atoms": 0.292, "formation_energy_eV_per_atom": -2.807, "structure_is_from": "the Materials Project"}], "energy_above_that_mixture_meV_per_atom": -35}, "notes_on_the_results": {"notes": ["Another state ties with parallel spins, which are shown by convention.", "The lowest orders that were compared lie within 1 meV per magnetic atom of each other, so in this method the crystal would order only below about 10 K, if at all, unless other pairs of spins couple more strongly.", "In a separate calculation of its elastic constants at 0 K, a strain lowered the structure's energy, so it came out mechanically unstable. These values are for it undistorted.", "Through its 6 F, Zn shares corners with 6 W. Through its 6 F, W shares corners with 6 Zn.", "The magnetic order is undecided, since the lowest states are too close to rank with confidence.", "The gap depends on the order: in r²SCAN+U and on the same k-points, another state, with opposed spins and no net moment, has a gap that is 0.05 eV wider.", "Occupations of the d shells' natural orbitals, out of 1 for each spin, with U = 3 eV on W: W, majority 0.98 × 2, 0.26 × 2, 0.19 and minority 0.25 × 2, 0.16, 0.13 × 2.", "The electrons with a U may settle in several states, and this is the lowest that a search found in this cell.", "The band gap is indirect, from Γ to the zone-boundary point k = (0.5, 0, 0.5). Both edges of the gap belong to the majority spin. The least direct gap within one spin lies at Γ. Here k is in the reciprocal axes of the conventional cell."]}, "run_times": {"relaxation_and_ground_state": ["The learned potential PET-MAD, first guess at the structure, which DFT may not use (8 atoms): 9 s on 4 vCPUs (AMD EPYC).", "r²SCAN+U single point, 9 runs (spin-polarised): from 6 s (8 atoms, 4×4×4 k-mesh, light settings) to 16 s (8 atoms, 432 k-points) on 4 vCPUs (AMD EPYC), summing to 80 s.", "r²SCAN+U single point, 4 runs (spin-polarised): from 8 s (16 atoms, 54 k-points, light settings) to 20 s (16 atoms, 256 k-points) on 16 vCPUs (AMD EPYC), summing to 46 s.", "r²SCAN+U search for the lowest filling of the orbitals, 2 runs (8 atoms, 25 k-points, spin-polarised, light settings): 5 to 15 s each on 4 vCPUs (AMD EPYC).", "r²SCAN+U relaxation (8 atoms, 98 k-points, spin-polarised, 6 steps): 15 s on 4 vCPUs (AMD EPYC).", "r²SCAN+U single point (8 atoms, 98 k-points, light settings): 7 s on 4 vCPUs (AMD EPYC).", "r²SCAN+U single point with band energies, 2 runs (8 atoms, 8×8×8 k-mesh, spin-polarised): 10 s (bands at 90 k-points) and 10 s (bands at 40 k-points) on 16 vCPUs (AMD EPYC).", "r²SCAN+U single point with band energies (8 atoms, 4×4×4 k-mesh, bands at 13 k-points, spin-polarised): 9 s on 4 vCPUs (AMD EPYC).", "r²SCAN+U+SOC single point with band energies (8 atoms, 4×4×4 k-mesh, bands at 13 k-points): 46 s on 4 vCPUs (AMD EPYC).", "r²SCAN+U+SOC single point with band energies (8 atoms, 4×4×4 k-mesh, with a search for the band edges over many further k-points): 32 s on 16 vCPUs (AMD EPYC).", "Together these used 39 vCPU-minutes."]}}